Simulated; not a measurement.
{"material": "amorphous Si₈₀Ti₂₀ oxide", "nominal_atomic_percent": {"O": 66.67, "Si": 26.67, "Ti": 6.67}, "how_its_cells_were_made": "The learned potential PET-MAD-S 1.6 cooled 6 melts of about 102 atoms (starting temperature 4100 to 4500 K) at 90 to 99 K/ps, with its pressure corrected to DFT's, to 45% of their starting temperature, and then to 300 K in a few ps. VASP, in r²SCAN+rVV10 without spin, then relaxed each glass's atoms and volume at 0 K. Springs kept the hot anions from pairing. So fast a quench leaves more disorder than a real glass has, and the composition may really crystallise or unmix.", "cell": "Number 4 of 6. One cell's values scatter about the glass's.", "atoms_in_the_cell": {"O": 68, "Si": 27, "Ti": 7}, "structure": {"method": "A learned potential's quench, last relaxed in r²SCAN+rVV10 by our DFT code.", "cubic_cell_side_angstrom": 11.709, "positions_angstrom": {"O": [[5.36, 4.62, 4.93], [6.05, 7.8, 10.79], [6.68, 1.05, 1.68], [9.07, 11.44, 11.54], [3.2, 4.07, 0.62], [9.46, 4.36, 11.01], [3.61, 8.49, 6.81], [2.85, 4.19, 5.24], [11.01, 2.4, 0.19], [3.74, 2.27, 10.33], [2.29, 4.3, 9.36], [5.68, 0.87, 11.05], [10.91, 1.18, 4.52], [5.68, 3.22, 0.68], [3.31, 8.28, 0.75], [7.66, 0.42, 9.36], [10.98, 8.66, 9.24], [1.4, 9.22, 10.78], [6.93, 2.73, 6.84], [3.8, 8.76, 9.89], [3.42, 10.79, 11.48], [0.99, 1.8, 9.13], [5.33, 0.51, 5.9], [1.18, 3.47, 7.16], [11.29, 0.02, 1.2], [4.16, 3.56, 3.01], [1.51, 9.41, 8.15], [10.4, 6.98, 1.61], [7.49, 1.79, 4.06], [5.96, 10.27, 9.96], [5.26, 8.55, 2.94], [2.07, 8.84, 3.22], [1.7, 9.84, 5.61], [11.14, 0.7, 7.36], [6.8, 11.03, 3.62], [1.59, 1.21, 0.08], [3.6, 6.13, 3.43], [5.83, 9.3, 5.7], [7.92, 7.96, 1.79], [1.64, 1.9, 5.01], [4.81, 5.42, 10.39], [3.43, 2.07, 6.91], [7.71, 5.12, 6.14], [6.95, 6.43, 3.97], [9.91, 9.61, 1.6], [1.24, 11.41, 3.58], [9.55, 6.4, 9.31], [7.36, 5.6, 10.63], [8.3, 4.22, 8.57], [1.31, 6.69, 1.66], [9.49, 3.09, 6.48], [7.96, 2.1, 11.3], [0.7, 2.0, 2.49], [9.01, 0.22, 2.46], [0.09, 11.11, 9.59], [5.82, 6.17, 1.08], [3.29, 11.12, 7.25], [9.28, 8.14, 11.24], [8.49, 0.43, 6.23], [11.53, 3.97, 9.66], [11.69, 4.75, 0.62], [11.59, 6.91, 11.01], [5.6, 6.76, 6.26], [10.05, 1.37, 9.65], [5.83, 8.39, 8.21], [3.87, 1.55, 1.42], [3.73, 10.66, 4.09], [5.15, 0.68, 8.48]], "Si": [[0.59, 9.59, 9.44], [2.17, 10.2, 4.1], [3.94, 4.7, 4.15], [11.69, 6.35, 0.83], [0.32, 1.44, 1.02], [6.1, 0.12, 9.65], [2.54, 9.71, 6.97], [10.34, 7.52, 10.17], [6.44, 5.74, 5.34], [10.96, 3.85, 11.19], [11.42, 0.82, 8.95], [9.8, 11.17, 1.26], [2.29, 2.92, 6.08], [2.97, 9.26, 11.2], [5.21, 8.23, 6.75], [6.53, 1.88, 0.33], [8.74, 0.92, 10.47], [5.98, 6.22, 11.16], [1.08, 3.4, 8.8], [8.66, 5.14, 9.84], [5.41, 8.79, 9.71], [7.53, 0.6, 2.95], [4.22, 3.14, 1.49], [0.7, 1.19, 3.91], [9.38, 8.16, 1.14], [4.26, 0.69, 7.12], [8.14, 3.82, 7.02]], "Ti": [[2.78, 7.46, 2.31], [10.04, 1.37, 6.1], [5.4, 9.98, 4.09], [3.34, 0.91, 11.53], [6.98, 1.31, 5.75], [3.61, 4.05, 10.54], [6.43, 7.23, 2.44]]}}, "density": {"method": "The volume that VASP's r²SCAN+rVV10 gave after the learned potential's quench.", "known_error": "It was 4% from the measured density (root mean square) in 45 oxide glasses and dense films.", "caution": "Some of these results are doubtful; see the notes after them.", "g_per_cm3": 2.26, "notes_on_the_results": {"caution": ["In this cell, 9.5% of the volume lies over 2.2 Å from any atom, where another cell of this glass has 2%. Such holes can put the density, the conductivity and the dielectric constants far under a dense film's."]}}, "thermal_conductivity": {"method": "Calculated by the harmonic theory of Allen and Feldman, in r²SCAN+rVV10 without spin, by our plane-wave PAW DFT code. That relaxed the cell's atoms again at its volume, to 0.003 eV/Å, and found its force constants by perturbation theory, at 500 eV and Γ. They were interpolated to 4×4×4 wavevectors, with the long-ranged forces of the Born charges. A mode's diffusivity sums its couplings to the others by the heat flux, and we gave that sum's delta function a Gaussian's standard deviation of 1.4 meV, which is four spacings of the lower half of the modes. The modes have Bose–Einstein statistics, and the structure is frozen at every temperature. Anharmonicity, the long free paths of sound waves, any electrons' heat and a film's interfaces are left out.", "known_error": "It usually reads low, and it failed its check on films. For about 55 bulk oxide glasses at room temperature, it gave a median 0.8 of the measured value, and 0.65 to 1.1 for eight in ten. About a quarter of those were measured as diffusivities, which we multiplied by our own heat capacities. For 19 oxide and nitride films the median was 0.8 too, but that range was 0.5 to 1.6, and it predicted the changes between one laboratory's films no better than assuming none. In–Zn and In–Ga–Zn oxides read 0.45 to 0.75, and no oxide of Hf or Zr could be checked. Other temperatures are nearly unchecked, and the cold values can be much lower still, as Si₃N₄'s was at 100 K.", "cautions": ["Some of these results are doubtful; see the notes after them."], "at_300_k_w_per_m_k": 0.9, "along_x_y_and_z_at_300_k_w_per_m_k": [0.901, 0.859, 0.939], "by_temperature_w_per_m_k": {"100 K": 0.483, "150 K": 0.649, "200 K": 0.76, "250 K": 0.84, "300 K": 0.9, "400 K": 0.983, "500 K": 1.04, "600 K": 1.07}, "notes_on_the_results": {"cautions": ["In this cell, some interpolated modes away from Γ are imaginary, and are left out."]}}, "dielectric_response": {"method": "Perturbation theory in r²SCAN+rVV10 by our DFT code, on a shifted 2×2×2 mesh, with the ions' part from the harmonic modes at Γ. One soft mode can dominate that part in a cell.", "known_error": "These weren't themselves checked against measurements. In 356 oxide cells both constants were a median 2% above those of a method in VASP, whose static constant erred by about 25% against measured oxides. That one was 1.6 to 1.8 times too high for five of nine films with much La or Zr, and only 0.4 to 0.6 of the four highest measured constants, those of Nb₂O₅, SrTa₂O₆, LaLuO₃ and a bismuth borate.", "electronic_dielectric_constant": 2.37, "static_dielectric_constant": 4.58, "mean_born_charges_e": {"O": -1.75, "Si": 3.43, "Ti": 3.74}}, "run_times": ["r²SCAN+rVV10 relaxation, perturbation theory with a field and Allen–Feldman sums in our DFT code (102 atoms): 845 s on 16 vCPUs (AMD EPYC)."]}